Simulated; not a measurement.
{"formula": "CuMoO4", "space_group": "P-1", "property": "Bader charges", "method": {"name": "r²SCAN, with Bader's analysis of the density", "program": "our DFT code", "known_error": "In our tests on over 100 crystals, our DFT code's and VASP's mean charges of an element differed by 0.01 e in the median, and by about 0.3 e at most, in perchlorates, where our DFT code's match a calculation with all the electrons."}, "notes": ["Sites are numbered by element in the order of the structure's list, and are given only where an element's atoms differ by 0.05 e or more.", "A Bader charge is not an oxidation state: in a salt it's usually smaller, and in an alloy it also counts how the atoms share the space.", "Our own script averages the atoms' charges, and gives any maximum of the density on a bond between two like atoms of a non-metal or metalloid to those atoms.", "The remaining notes are on the crystal's structure and ground state.", "A non-collinear magnetic order, of which none was calculated, may be lower.", "r²SCAN can choose the wrong magnetic order, or give one to a crystal that really has none."], "caution": "The crystal's structure or ground state is in some doubt; see the notes after the results.", "structure": {"cell": {"a": 4.743, "b": 4.86, "c": 5.881, "alpha": 88.53, "beta": 80.57, "gamma": 86.95}, "sites": [["Cu", "2i", 0.011, 0.2476, 0.3465], ["Mo", "2i", 0.464, 0.2565, 0.8247], ["O", "2i", 0.2337, 0.9027, 0.3795], ["O", "2i", 0.2482, 0.4317, 0.6466], ["O", "2i", 0.2807, 0.9543, 0.9085], ["O", "2i", 0.2885, 0.4261, 0.1225]], "relaxed_in": "r²SCAN", "starting_structure": "a measured one from the Crystallography Open Database"}, "values": {"mean_charges_e": {"Cu": 1.31, "Mo": 2.81, "O": -1.03}, "charges_of_unlike_sites_e": {"O1": -1.05, "O2": -0.98, "O3": -0.97, "O4": -1.11}, "mean_basin_volumes_Å3": {"Cu": 9.2, "Mo": 8.9, "O": 12.2}}, "ground_state": {"method": "r²SCAN", "program": "our DFT code", "energy_above_hull_meV_per_atom": 0, "magnetic_order": "antiferromagnetic"}, "notes_on_the_results": {"notes": ["The remaining notes are on the crystal's structure and ground state.", "Without a U, the gap in r²SCAN of a compound with moments on an open d shell can be several times too narrow."]}, "run_times": {"this_property": ["Our DFT code, r²SCAN single point with Bader charges (24 atoms, 160 k-points, spin-polarised): 60 s on 16 vCPUs (AMD EPYC)."]}}